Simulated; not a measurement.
{"formula": "GaN", "space_group": "P6_3mc", "property": "the optical frequencies, with the atoms that move in each", "method": {"name": "lattice dynamics at Γ, starting from the crystal as relaxed in r²SCAN", "program": "our DFT code", "run_in": "r²SCAN", "as_run": ["Our DFT code calculated the vibrations at Γ by perturbation theory in r²SCAN, for the relaxed crystal."], "in_general": "The harmonic frequencies at the zone centre of the primitive cell are calculated in the ground state's own method and magnetic order, for a metal or an insulator. They leave out the longitudinal shift, anharmonicity and the rest of the zone, so they can't show that a crystal is stable. Against 15 or more crystals' measurements, r²SCAN's and HSE06's highest frequency was typically 2 or 3% off, more if soft. Our DFT code gives the force constants, or VASP the forces on displaced atoms, from which our own scripts take them. The scripts impose the crystal's symmetry and the acoustic sum rule, and find the modes."}, "notes": ["Our DFT code calculated the vibrations at Γ by perturbation theory in r²SCAN, for the relaxed crystal."], "values": {"lowest_optical_vibration_at_Γ_in_cm⁻¹": 143, "highest_vibration_at_Γ_without_the_longitudinal_shift_in_cm⁻¹": 696}, "structure": {"cell": {"a": 3.183, "c": 5.183}, "sites": [["Ga", "2b", "1/3", "2/3", 0], ["N", "2b", "1/3", "2/3", 0.3769]], "relaxed_in": "r²SCAN", "starting_structure": "a calculated one from the Materials Project"}, "notes_on_the_results": {"notes": ["Optical vibrations at Γ in cm⁻¹, each with the element that has the largest share of its kinetic energy: 143 (×2, 88% Ga), 335 (100% Ga), 530 (83% N), 554 (×2, 83% N), 564 (×2, 88% N), 696 (100% N). In a polar crystal these are the transverse frequencies.", "Each element's frequency in cm⁻¹, if one of its atoms moved in every primitive cell, all in step, with the other atoms held, as a root mean square over sites and directions: Ga 249 and N 547. That leaves out the forces between an atom and its own copies, the nearest 3.2 Å away, so an atom that moved alone could be far faster. The root mean square of all the frequencies at Γ, with the three acoustic ones as zero, is 425 cm⁻¹."]}, "run_times": {"this_calculation": ["Our DFT code, r²SCAN DFPT Γ-point phonons with their ground state (4 atoms, 486 k-points): 27 s on 4 vCPUs (Intel Xeon)."]}}